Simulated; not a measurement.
{"formula": "MgRh3B2", "space_group": "P6/mmm", "property": "optical response and colour of a metal", "method": {"name": "r²SCAN", "program": "dft", "known_error": "In our tests on 21 metals, its reflectance near 633 nm missed the measured one by 4 percentage points in the median, but by 19 to 28 in copper, TiN and AuAl₂, and in an earlier test by 38 in VN."}, "notes": ["The spectrum is that of independent particles, without local fields or spin–orbit coupling. The free electrons' damping isn't calculated, but taken as 0.1 eV. The transitions between bands are smeared by 0.1 eV, and their lifetimes, which would smooth peaks and dips, are left out.", "A reflectance is a flat surface's at normal incidence, and the colour is that of its mirror reflection in daylight. They and ε are means over polarisations. The film is free-standing and has that mean ε, and the sunlight is AM1.5G. The sphere is far smaller than the wavelength, and a value for a range is a mean over photon energy.", "The lowest plasmon is taken as the first energy at which ε₁ rises through zero with an ε₂ under 2, or under 5 if that zero is sharp. The strongest peak of energy loss can lie far higher."], "values": {"unscreened_plasma_energy_of_free_electrons_eV": 4.43, "least_unscreened_plasma_energy_over_polarisations_eV": 4.12, "polarisation_of_plasmon_and_onset": "along c", "lowest_plasmon_eV": 7.27, "interband_onset_eV": null, "reflectance_percent": {"450 nm": 43, "550 nm": 53, "633 nm": 55, "650 nm": 55}, "permittivity_at_633_nm": {"ε1": -0.77, "ε2": 20}, "interband_ε2": {"0.5 eV": 27, "0.75 eV": 26, "1 eV": 26, "1.25 eV": 15, "1.5 eV": 21, "2 eV": 19, "3 eV": 9.0, "5 eV": 7.5}, "plasmonic_quality_−ε1/ε2_at_633_nm": 0.04, "colour_CIELAB": {"L*": 77, "a*": 0, "b*": 10, "C*": 10}, "sunlight_absorbed_by_an_opaque_piece_percent": 47, "daylight_through_a_10_nm_film_percent": 29, "width_of_hyperbolic_range_eV": 0.0, "absorption_of_a_small_sphere_in_water_um2_per_um3": {"400 to 700 nm": 19, "700 to 1350 nm": 6.1}, "mean_interband_ε2_from_800_to_2500_nm": 24}, "structure": {"cell": {"a": 5.494, "c": 2.868}, "sites": [["Mg", "1a", 0, 0, 0], ["Rh", "3g", 0.5, 0, 0.5], ["B", "2c", "1/3", "2/3", 0]], "relaxed_in": "r²SCAN", "starting_structure": "a calculated one, made by putting other elements into a structure from the Materials Project or the Crystallography Open Database and relaxing it with the learned potential PET-OMat"}, "ground_state": {"method": "r²SCAN", "program": "dft", "energy_above_hull_meV_per_atom": 23, "magnetic_order": "none"}, "notes_on_the_results": {"notes": ["The free electrons' plasma energy is 4.43 eV (4.1 across c and 5.0 along c). The plasmon is given for light polarised along c, where the crystal conducts best. That polarisation's ε₁ first rises through zero at 1.19 eV, but with an ε₂ of 11 that is too damped to count as a plasmon. The lowest zero that is sharp, or has little loss, is the plasmon at 7.27 eV. By axis, the lowest plasmons are: none under 8 eV (a zero at 0.73 eV is too damped) across c and 7.27 eV (a zero at 1.19 eV is too damped) along c.", "Up to 8 eV, the mean ε₂ of the transitions between bands has local peaks of 35 at 0.6 eV, 22 at 1.7 eV and 10 at 6.1 eV. For light polarised along c, the ε₂ of the transitions between bands is already over 1 at 0.3 eV, the lowest energy that is looked at, so no onset is given. A clear window, in which it stays under 1 just above the plasmon, is looked for only where the plasmon lies under 5 eV.", "At 633 nm, by axis, ε is 2.4 + 21i across c and −7.0 + 19i along c. Depending on the polarisation, it reflects 53% across c and 61% along c, a contrast of 8 points.", "The absorption of a small sphere of it in water has no strong, clear peak between 0.5 and 5 eV, but rises to 52 μm² per μm³ by 5 eV. The sphere's plasmon needs ε₁ near −3.5 and a small ε₂.", "From 1.55 eV to 2.08 eV, ε₁ is negative for one polarisation and positive for another, and that is the widest of several such stretches. But to count as hyperbolic it has to be larger in size than ε₂ in both, and no such range is 0.05 eV wide. Within that stretch it comes nearest at 1.80 eV, where ε is 6.2 + 22i across c and −6.8 + 23i along c."]}, "run_times": {"this_property": ["r²SCAN single point with independent-particle optics (6 atoms, 960 k-points, 74 bands, k·p interpolation between the k-points): 38 s on 4 vCPUs (AMD EPYC)."]}}